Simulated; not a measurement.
{"formula": "CaPdAg", "space_group": "Imma", "property": "electric field gradients and quadrupole couplings", "method": {"name": "r²SCAN", "program": "our DFT code", "known_error": "In our tests on 74 crystals, 83 quadrupole couplings of various elements lay typically 10% from the measured ones, and within 25% four times in five, though small ones can be far off."}, "notes": ["The gradients are for atoms at rest. Vzz is the tensor's principal value of largest size. A coupling is the size of eQVzz/h, for the isotope's tabulated quadrupole moment Q (Stone, IAEA, INDC(NDS)-0833, 2021).", "The gradient at Pd is what is left of large parts that cancel. In our repeats of gradients over 0.3 × 10²¹ V/m² that passed our other checks, our DFT code's and VASP's sizes differed by over a quarter at 3 of 36 sites of Pd and 12 of 55 of Pt."], "caution": "Some of these results are doubtful; see the notes after them.", "structure": {"cell": {"a": 5.476, "b": 5.651, "c": 7.809}, "sites": [["Ca", "4e", 0, 0.25, 0.6278], ["Pd", "4a", 0, 0, 0], ["Ag", "4c", 0.25, 0.25, 0.25]], "relaxed_in": "r²SCAN", "starting_structure": "a calculated one from the Alexandria database"}, "values": {"sites": {"Ca": {"Vzz_1e21_V_per_m2": -0.28, "asymmetry": 0.94, "Vzz_axis": "along a", "isotope": "43Ca", "quadrupole_coupling_size_MHz": 0.275, "highest_NQR_line_MHz": 0.053}, "Pd": {"Vzz_1e21_V_per_m2": -10.9, "asymmetry": 0.1, "isotope": "105Pd", "quadrupole_coupling_size_MHz": 175, "highest_NQR_line_MHz": 52.3}, "Ag": {"Vzz_1e21_V_per_m2": -12.5, "asymmetry": 0.26}}}, "ground_state": {"method": "r²SCAN", "program": "our DFT code", "energy_above_hull_meV_per_atom": 8, "magnetic_order": "none"}, "notes_on_the_results": {"notes": ["At Pd and Ag, a coarser mesh of k-points may change the gradient by up to a quarter, or by 0.04 × 10²¹ V/m² where it is small.", "Where the asymmetry is near 1, Vzz's sign and axis say little."]}, "run_times": {"this_property": ["Our DFT code, r²SCAN single point with electric field gradients (6 atoms, 15×15×15 k-mesh): 14 s on 16 vCPUs (AMD EPYC).", "Our DFT code, r²SCAN single point with electric field gradients (6 atoms, 1,536 k-points): 31 s on 4 vCPUs (AMD EPYC).", "Together these used 5.8 vCPU-minutes."]}}